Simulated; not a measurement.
{"formula": "BaAgBiSe3", "space_group": "P2_1/m", "property": "dielectric response", "method": {"name": "r²SCAN perturbation theory for the field, and r²SCAN+rVV10 finite displacements for the vibrations, at 0 K", "program": "dft", "known_error": "In our tests of r²SCAN on salts of Pb or Bi, without spin–orbit coupling, the static permittivity was typically 17% from the measured one and up to 68% (12 crystals), and no electronic permittivity under 10 was compared with a measurement."}, "notes": ["The indices and the reflectance, at normal incidence, hold well below the gap and above the vibrations, and the polarisability is by Clausius and Mossotti's relation. A single permittivity is a mean over directions, and the single index and the reflectance follow from the mean electronic permittivity. The principal indices are listed lowest first, and the birefringence is their spread.", "Tensors have x along a and y in the plane of a and b, and a Born tensor is that of the atom at its site's listed position, with a row for each direction of the field. An element's sites are numbered in the structure's order.", "The listed frequencies are harmonic, at Γ and transverse, with each degenerate set given once. Stability away from Γ wasn't calculated.", "The remaining notes are on the crystal's structure and ground state.", "r²SCAN+rVV10 puts Cu's and Ag's filled d levels too high, so such a compound's gap is typically 0.6 to 1.1 eV too narrow, and can close.", "With spin–orbit coupling a gap in r²SCAN+rVV10 is usually too narrow, so it needn't be nearer the real one than the gap without."], "caution": "Some of these results are doubtful; see the notes after them.", "values": {"static_permittivity": 31.6, "electronic_permittivity": 8.61, "ionic_permittivity": 23.0, "refractive_index": 2.93, "principal_refractive_indices": [2.683, 2.974, 3.13], "birefringence": 0.447, "reflectance_below_the_gap": 0.242, "electronic_polarisability_Å3_per_formula_unit": 29.4, "static_permittivity_tensor": [[18.5, 0, 4.9], [0, 52.2, 0], [4.9, 0, 24.2]], "electronic_permittivity_tensor": [[7.6, 0, 0.7], [0, 9.8, 0], [0.7, 0, 8.45]], "born_charges_e": [{"site": "Ag", "mean": 0.89, "tensor": [[0.79, 0, 0.24], [0, 1.1, 0], [0.43, 0, 0.78]]}, {"site": "Ba", "mean": 3.09, "tensor": [[3.28, 0, -0.66], [0, 2.74, 0], [-0.71, 0, 3.26]]}, {"site": "Bi", "mean": 4.93, "tensor": [[3.34, 0, 1.53], [0, 6.58, 0], [1.0, 0, 4.85]]}, {"site": "Se1", "mean": -3.09, "tensor": [[-2.93, 0, -0.34], [0, -4.12, 0], [-0.37, 0, -2.21]]}, {"site": "Se2", "mean": -3.11, "tensor": [[-2.83, 0, -0.36], [0, -3.88, 0], [-0.03, 0, -2.61]]}, {"site": "Se3", "mean": -2.71, "tensor": [[-1.65, 0, -0.41], [0, -2.41, 0], [-0.32, 0, -4.07]]}], "infrared_active_frequencies_cm-1": [32, 43, 54, 66, 73, 95, 96, 102, 111, 127, 134, 134, 145, 155, 157], "permittivity_that_each_adds": [0.12, 1.64, 7.84, 0.0, 1.13, 3.39, 2.11, 4.49, 1.1, 0.27, 0.02, 0.14, 0.59, 0.05, 0.09], "other_optical_frequencies_cm-1": [34, 40, 53, 56, 71, 85, 85, 89, 104, 104, 109, 133, 136, 140, 141, 145, 150, 163], "highest_polar_longitudinal_frequency_cm-1": 181}, "structure": {"cell": {"a": 8.703, "b": 4.304, "c": 9.486, "beta": 105.05}, "sites": [["Ag", "2e", 0.0828, 0.25, 0.0867], ["Ba", "2e", 0.2004, 0.25, 0.7516], ["Bi", "2e", 0.6769, 0.25, 0.6541], ["Se", "2e", 0.1002, 0.25, 0.3778], ["Se", "2e", 0.5547, 0.25, 0.3395], ["Se", "2e", 0.7536, 0.25, 0.9782]], "relaxed_in": "r²SCAN+rVV10", "starting_structure": "a calculated one from the Alexandria database"}, "ground_state": {"method": "r²SCAN+rVV10", "program": "dft", "energy_above_hull_meV_per_atom": 8, "magnetic_order": "none"}, "notes_on_the_results": {"notes": ["The least direct gap is only 1.23 eV in r²SCAN+rVV10, whose gaps are usually too narrow, and spin–orbit coupling is left out, so the electronic permittivity and the figures that follow from it may be far off.", "Of the 23.0 that the ions add to the mean permittivity, 7.84 comes from the vibration at 54 cm⁻¹ (kinetic energy 26% Ba, 26% Bi, 25% Se and 23% Ag), 4.49 from that at 102 cm⁻¹ (49% Se, 35% Ba and 10% Bi) and 3.39 from that at 95 cm⁻¹ (55% Se and 36% Ba). The lowest vibration that adds 0.1 or more is at 32 cm⁻¹ (44% Ag, 32% Se and 16% Ba), and adds 0.12. The polar vibrations' mean frequency, weighted by what each adds and taken over inverse squares, is 67 cm⁻¹.", "The lowest optical vibration's kinetic energy is 44% Ag, 32% Se and 16% Ba, and the highest one's 95% Se.", "The structure's symmetry forbids piezoelectricity."]}, "run_times": {"this_property": ["r²SCAN+rVV10 finite-difference Γ-point phonons with their ground state (12 atoms, 72 k-points): 3.4 min on 16 vCPUs (Intel Xeon).", "r²SCAN DFPT permittivity and Born charges with their ground state (12 atoms, 72 k-points, further k-points of its own for the field's response): 78 s on 16 vCPUs (AMD EPYC).", "Together these used 75 vCPU-minutes."]}}